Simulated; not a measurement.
{"formula": "La3ScZn4", "space_group": "P4/mmm", "property": "orbital make-up of the electronic states", "method": {"name": "r²SCAN, with Löwdin's projections of the states", "program": "our DFT code", "known_error": "In our tests on 61 crystals, our DFT code and VASP agreed within 0.05 eV on a centre and 1 point on a share nine times in ten, but another choice of orbitals often changes a share by 10 to 60% of itself, and typically moves a centre by 0.1 eV, or by 0.3 for an early metal's d and 0.7 for a metal's p."}, "notes": ["Our DFT code projects the states on free atoms' orbitals, made orthogonal by Löwdin's method, and our own script averages over energy, so counts and shares are approximate.", "A shell's centre is the mean energy of the middle 80% of its filled states, over all its element's atoms, and its marks are the means around their 10% and 90% points. Its count includes its share of the bonds, so a formally empty shell has one too.", "In our tests against measurement (in arXiv:1505.05245 and arXiv:2007.11150), r²SCAN put the d states of Zn and Cd 1.6 to 3.2 eV too high.", "Energies are from the Fermi level, and states are counted down to −12 eV, or −17 for La 5d, Sc 3d and Zn 3d. A shell may have gaps between its marks, so its centre is a mean and needn't be a level. Weight in a distant band can pull a mark far out, and the centre too.", "Densities of states are of both spins, and are converged to about 5%, except beside narrow peaks and in dips. Those at the Fermi level are averaged over about 0.1 eV, so beside a steep edge they take in its tail.", "The rest of the states lies in shells that aren't named, such as most elements' outer s, or in no orbital, as between the atoms. Most metals' empty p shells aren't projected on, so their neighbours' counts and shares take in part of that weight.", "The d shells of La and Sc are wide enough to take in part of the neighbours' states, so their weight in the filled states and at the Fermi level can be too high.", "The f shell of La is empty in the free atom, so its count is mixed in from other states, and its weight in the filled states and at the Fermi level depends much on the projection."], "caution": "The crystal's structure or ground state is in some doubt; see the notes after the results.", "structure": {"cell": {"a": 3.599, "c": 14.976}, "sites": [["La", "1a", 0, 0, 0], ["La", "2g", 0, 0, 0.2647], ["Sc", "1b", 0, 0, 0.5], ["Zn", "2h", 0.5, 0.5, 0.1311], ["Zn", "2h", 0.5, 0.5, 0.4059]], "relaxed_in": "r²SCAN", "starting_structure": "a calculated one from the Alexandria database"}, "values": {"filled_shells": {"La 5d": {"electrons_per_atom": 2.7, "centre_eV": -1.57, "lower_mark_eV": -4.4, "upper_mark_eV": -0.2}, "La 4f": {"electrons_per_atom": 0.2, "centre_eV": -0.94, "lower_mark_eV": -3.9, "upper_mark_eV": -0.1}, "Sc 3d": {"electrons_per_atom": 2.0, "centre_eV": -1.41, "lower_mark_eV": -4.5, "upper_mark_eV": -0.2}, "Zn 3d": {"electrons_per_atom": 9.9, "centre_eV": -7.2, "lower_mark_eV": -7.3, "upper_mark_eV": -7.0}}, "states_at_the_fermi_level_per_eV_per_atom": 1.01, "mean_states_per_eV_per_atom_in_ranges_from_the_fermi_level": {"−1.5 to 0 eV": 0.8, "−0.3 to 0 eV": 0.89, "0 to 0.3 eV": 1.04, "0 to 1.5 eV": 1.01}, "shares_at_the_fermi_level_percent": {"La 5d": 55, "Sc 3d": 15, "La 4f": 6, "Zn 3d": 1, "the rest": 23}, "states_at_the_fermi_level_per_eV_per_atom_of_its_element": {"La 5d": 1.48, "La 4f": 0.16, "Sc 3d": 1.24, "Zn 3d": 0.016}}, "ground_state": {"method": "r²SCAN", "program": "our DFT code", "energy_above_hull_meV_per_atom": 33, "magnetic_order": "ferromagnetic", "kind_of_order_is_decided_in_this_method": false}, "notes_on_the_results": {"notes": ["Within 1.5 eV of the Fermi level the density of states, per eV and atom and averaged over about 0.1 eV, is highest (1.56) at +1.15 eV. Within 1.5 eV of the Fermi level it is lowest (0.32) at +0.65 eV.", "The remaining notes are on the crystal's structure and ground state.", "The magnetic order is undecided, since the lowest states are too close to rank with confidence. DFT often gives a metal weak moments that the real one lacks, so this one's may not be real."]}, "run_times": {"this_property": ["Our DFT code, r²SCAN single point with density of states (8 atoms, 300 k-points, 1,620-point k-mesh for the density of states, spin-polarised): 34 s on 16 vCPUs (AMD EPYC)."]}}